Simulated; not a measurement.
{"formula": "Tl2AgPdCl6", "space_group": "I4/m", "property": "orbital make-up of the electronic states", "method": {"name": "r²SCAN+rVV10, with Löwdin's projections of the states", "program": "our DFT code", "known_error": "In our tests on 61 crystals, our DFT code and VASP agreed within 0.05 eV on a centre and 1 point on a share nine times in ten, but another choice of orbitals often changes a share by 10 to 60% of itself, and typically moves a centre by 0.1 eV, or by 0.3 for an early metal's d and 0.7 for a metal's p."}, "notes": ["Our DFT code projects the states on free atoms' orbitals, made orthogonal by Löwdin's method, and our own script averages over energy, so counts and shares are approximate.", "A shell's centre is the mean energy of the middle 80% of its filled states, over all its element's atoms, and its marks are the means around their 10% and 90% points. Its count includes its share of the bonds, so a formally empty shell has one too.", "Energies are from the Fermi level, and states are counted down to −12 eV, or −17 for Tl 6s, Tl 6p and Cl 3p. A shell may have gaps between its marks, so its centre is a mean and needn't be a level. Weight in a distant band can pull a mark far out, and the centre too.", "Densities of states are of both spins, and are converged to about 5%, except beside narrow peaks and in dips. Those at the Fermi level are averaged over about 0.1 eV, so beside a steep edge they take in its tail.", "The rest of the states lies in shells that aren't named, such as most elements' outer s, or in no orbital, as between the atoms. Most metals' empty p shells aren't projected on, so their neighbours' counts and shares take in part of that weight.", "These states are calculated without spin–orbit coupling, which would split Tl 6p.", "The remaining notes are on the crystal's structure and ground state.", "Without a U, r²SCAN+rVV10 can turn an insulating oxide or halide with moments into a metal.", "r²SCAN+rVV10 can give a metal moments that are too large, or that the real one lacks, and can choose the wrong order."], "structure": {"cell": {"a": 7.002, "c": 9.989}, "sites": [["Tl", "4d", 0, 0.5, 0.25], ["Ag", "2a", 0, 0, 0], ["Pd", "2b", 0, 0, 0.5], ["Cl", "4e", 0, 0, 0.2582], ["Cl", "8h", 0.2346, 0.2804, 0]], "relaxed_in": "r²SCAN+rVV10", "starting_structure": "a calculated one from the Open Quantum Materials Database"}, "values": {"filled_shells": {"Tl 6s": {"electrons_per_atom": 2.0, "centre_eV": -4.05, "lower_mark_eV": -5.6, "upper_mark_eV": -1.6}, "Tl 6p": {"electrons_per_atom": 0.7, "centre_eV": null, "lower_mark_eV": null, "upper_mark_eV": -1.9}, "Ag 4d": {"electrons_per_atom": 9.7, "centre_eV": -3.58, "lower_mark_eV": -5.4, "upper_mark_eV": -1.8}, "Pd 4d": {"electrons_per_atom": 8.6, "centre_eV": -3.3, "lower_mark_eV": -5.6, "upper_mark_eV": -1.3}, "Cl 3p": {"electrons_per_atom": 5.4, "centre_eV": -3.19, "lower_mark_eV": -5.6, "upper_mark_eV": -1.6}}, "states_at_the_fermi_level_per_eV_per_atom": 0.17, "mean_states_per_eV_per_atom_in_ranges_from_the_fermi_level": {"−1.5 to 0 eV": 0.33, "−0.3 to 0 eV": 0.21, "0 to 0.3 eV": 0.22, "0 to 1.5 eV": 0.2}, "shares_at_the_fermi_level_percent": {"Cl 3p": 44, "Pd 4d": 41, "Ag 4d": 5, "the rest": 10}, "states_at_the_fermi_level_per_eV_per_atom_of_its_element": {"Tl 6s": 0.001, "Tl 6p": 0.001, "Ag 4d": 0.083, "Pd 4d": 0.71, "Cl 3p": 0.13}}, "ground_state": {"method": "r²SCAN+rVV10", "program": "our DFT code", "energy_above_hull_meV_per_atom": 0, "magnetic_order": "ferromagnetic"}, "notes_on_the_results": {"notes": ["Part of Tl 6p lies far down, among the s bands, which pull its lower mark down to −15.7 eV, and can pull its centre too, which comes out at −5.79 eV, so neither is given as a value.", "Within 1.5 eV of the Fermi level the density of states, per eV and atom and averaged over about 0.1 eV, is highest (1.28) at −1.40 eV. Unaveraged, it is under 0.002, as in a gap or a very light band, from about −1.08 to −0.88 eV."]}, "run_times": {"this_property": ["Our DFT code, r²SCAN+rVV10 single point with density of states, 2 runs (10 atoms, 13×13×13 k-mesh for the density of states, spin-polarised): 1.9 min (7×7×7 k-mesh) and 2.7 min (11×11×11 k-mesh) on 16 vCPUs (Intel Xeon)."]}}